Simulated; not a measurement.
{"formula": "K3LuV2O8", "space_group": "P-3m1", "property": "lattice thermal conductivity", "of": {"temperature_K": 300}, "method": {"name": "harmonic phonons by finite displacements in r²SCAN", "program": "Our DFT code for the forces and phonopy 4.13 for the interpolation, with our own scripts for the force constants and sums", "known_error": "In our tests of r²SCAN, 11 of 136 crystals with a measured structure had an imaginary mode, and in 7 crystals whose lowest mode was at 20i to 73i cm⁻¹, VASP's lay within 9 cm⁻¹ of it."}, "notes": ["The remaining notes are on the crystal's structure and ground state.", "In a chromate or an alkali metal's vanadate, the gap in r²SCAN can be too wide, as four were by 15 to 23% in our tests."], "caution": "Some of these results are doubtful; see the notes after them.", "structure": {"cell": {"a": 5.866, "c": 7.486}, "sites": [["K", "1a", 0, 0, 0], ["K", "2d", "1/3", "2/3", 0.3179], ["Lu", "1b", 0, 0, 0.5], ["V", "2d", "1/3", "2/3", 0.7573], ["O", "2d", "1/3", "2/3", 0.9769], ["O", "6i", 0.1736, 0.8264, 0.6752]], "relaxed_in": "r²SCAN", "starting_structure": "a measured one from the Crystallography Open Database"}, "values": {"conductivity_W_per_m_K": null}, "ground_state": {"method": "r²SCAN", "program": "our DFT code", "energy_above_hull_meV_per_atom": 0, "magnetic_order": "none"}, "notes_on_the_results": {"notes": ["No conductivity was calculated, since the Boltzmann equation needs every phonon to be real.", "There are imaginary modes at 1 of the 4 wavevectors that were calculated. The lowest calculated mode is 48i cm⁻¹ at A. It has 64% of its kinetic energy on O and 32% on K. K moves furthest. So the crystal would distort at 0 K, unless zero-point motion prevents it. Heat can make such a structure stable, which harmonic phonons can't show."]}, "run_times": {"this_property": ["Our DFT code, r²SCAN single point, 15 runs (14 atoms, 4×4×4 k-mesh): 15 to 26 s each on 4 vCPUs (AMD EPYC), summing to 6.0 min.", "Our DFT code, r²SCAN single point, 34 runs (28 atoms, 32 k-points): 14 to 31 s each on 16 vCPUs, summing to 10 min.", "Our DFT code, r²SCAN DFPT permittivity and Born charges with their ground state (14 atoms, 48 k-points, further k-points of its own for the field's response): 10 s on 16 vCPUs (AMD EPYC).", "phonopy, phonon spectrum and thermal properties from given force constants (14 atoms): 4 s on 4 vCPUs (AMD EPYC).", "phonopy, phonon density of states from given force constants (14 atoms): 3 s on 4 vCPUs (AMD EPYC).", "Together these used 3.1 vCPU-hours."]}}